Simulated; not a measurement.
{"formula": "Ba2SmReO6", "space_group": "Fm-3m", "property": "magnetic ground state among collinear orders", "method": {"name": "r²SCAN", "program": "our DFT code", "known_error": "On oxides and halides that come out as metals without a U in our tests, it told rightly whether a magnet has a net moment or is an antiferromagnet in 25 of 44, and gave moments to 32 of 38 that have no magnetic order. Its competing phases and elements may have used one too. Put on one zero, their energies agreed within 0.13 meV per atom in nine of ten, but about one magnetic run in fifty ended in another state."}, "notes": ["The moments are spins alone, and a site's is that within a sphere whose radius is about 0.4 of its atom's shortest bond. That holds only a third to three quarters of a 4d or 5d ion's spin.", "The values with spin–orbit coupling rest on a further run, with no atom moved and the spins started along c. All the others leave it out. That run, and the one without it on the same k-points, are VASP's in r²SCAN, since our DFT code can't add it with our PAW files that hold 4f electrons in the core. VASP's hold them there too.", "Sm is calculated as trivalent, with its 4f electrons held in the core, so their moment and levels are left out. Its PAW file is pslibrary's, regenerated with an added f projector that was set by agreement with VASP.", "Without a U, r²SCAN can turn an insulating oxide or halide with moments into a metal.", "The ground state's values with spin–orbit coupling are our DFT code's without it, plus the changes that VASP finds in r²SCAN, since our DFT code can't add it with our PAW files that hold 4f electrons in the core.", "The magnetic orders were compared without spin–orbit coupling, which is strong on Re, and can change which is lowest.", "r²SCAN can give a metal moments that are too large, or that the real one lacks, and can choose the wrong order."], "caution": "Some of these results are doubtful; see the notes after them.", "values": {"magnetic_order_without_4f_moments": "antiferromagnetic", "kind_of_order_is_decided_in_this_method": true, "net_moment_without_4f_moments_μB_per_formula_unit": 0.0, "site_moments_without_4f_moments_μB": {"Re": [0.85, -0.85]}, "with_spin_orbit": {"sizes_of_spin_moments_without_4f_moments_μB": {"Re": 0.84}}, "without_it_on_the_same_k_points": {"sizes_of_spin_moments_without_4f_moments_μB": {"Re": 0.86}}, "list_of_orders": [{"order": "the ground state's order (spins opposed in half of the Re–Re pairs at 6.00 Å)", "energy_meV_per_magnetic_atom": -8.8}, {"order": "parallel spins", "energy_meV_per_magnetic_atom": 0}, {"order": "spins opposed in 2/3 of the Re–Re pairs at 6.00 Å", "energy_meV_per_magnetic_atom": 26}, {"order": "no moments", "energy_meV_per_magnetic_atom": 302}]}, "structure": {"cell": {"a": 8.483}, "sites": [["Ba", "8c", 0.25, 0.25, 0.25], ["Sm", "4a", 0, 0, 0], ["Re", "4b", 0.5, 0.5, 0.5], ["O", "24e", 0.269, 0, 0]], "relaxed_in": "r²SCAN", "starting_structure": "a calculated one from the Materials Project"}, "ground_state": {"method": "r²SCAN", "program": "our DFT code", "energy_above_hull_meV_per_atom": 0}, "notes_on_the_results": {"notes": ["By their coarse meshes of k-points, the list's energies can be several meV off.", "Spins are opposed in half of the Re–Re pairs at 6.00 Å and in all at 8.48 Å. The spins form alternating (111) layers, 4.9 Å apart. With its spins parallel, the net moment is 2.00 μB per formula unit, which counts the spin outside the spheres too.", "This is the lowest state found from eight collinear starts. The list's distances and energies, per Re, are from rougher runs with fewer k-points, on the structure relaxed from parallel spins. With the two compared states relaxed and with the full k-points, this state lies 17.6 meV per Re below parallel spins.", "The Re ions lie on a symmetry axis and, by a rough count from the net moment, may have their d level partly filled. Uniform strains that split it led to no clearly lower state, but no run started from a Jahn–Teller distortion that alternates from ion to ion. So r²SCAN could have missed a gap that needs such a distortion, or an order of the orbitals or charges."]}}